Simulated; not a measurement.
{"formula": "BaLaNiS3", "space_group": "Cmcm", "property": "band gap and magnetic moments under pressure", "method": {"name": "r²SCAN+rVV10, from cells of slightly less and more volume with the shape and atoms relaxed, at 0 K", "program": "dft", "known_error": "In our tests of r²SCAN on nine mostly stiff crystals without moments, the gap's dE/d ln V was on average 1.0 eV from the measured one and its dE/dP 7 meV per GPa, though a soft crystal's error per GPa can be many times that, and those tests say nothing of a magnet's slopes."}, "notes": ["The remaining notes are on the crystal's structure and ground state.", "r²SCAN's large moments can open a gap in a chalcogenide or pnictide of Fe, Co or Ni that is really a metal, as FeSe is, though a real gap may also be over twice as wide.", "r²SCAN+rVV10 can choose the wrong magnetic order, or give one to a crystal that really has none."], "caution": "Some of these results are doubtful; see the notes after them.", "values": {"gap_slope_with_pressure_meV_per_GPa": -23.3, "gap_slope_with_log_volume_eV": 1.2, "least_direct_gap_slope_with_log_volume_eV": 0.96, "log_moment_slope_with_log_volume": 0.21, "hydrostatic_bulk_modulus_GPa": 51.4}, "structure": {"cell": {"a": 4.161, "b": 12.903, "c": 10.945}, "sites": [["Ba", "4c", 0, 0.2592, 0.25], ["La", "4a", 0, 0, 0], ["Ni", "4c", 0, 0.5358, 0.25], ["S", "4c", 0, 0.9452, 0.25], ["S", "8f", 0, 0.3611, 0.5766]], "relaxed_in": "r²SCAN+rVV10", "starting_structure": "a calculated one from the Alexandria database"}, "ground_state": {"method": "r²SCAN+rVV10", "program": "dft", "energy_above_hull_meV_per_atom": 60, "band_gap_eV": 0.45, "magnetic_order": "antiferromagnetic"}, "notes_on_the_results": {"notes": ["With 2% less and more volume (steps of 0.02 in ln V), and the shape and atoms relaxed, in the same magnetic order, the pressure changes by +1.08 and −0.98 GPa, which is a bulk modulus of 51.4 GPa. Each 1% of volume changes a by 0.18%, b by 0.58% and c by 0.24%.", "The r²SCAN+rVV10 gap changes by −23 meV when squeezed and by +25 meV when stretched, so dE/d ln V is 1.20 eV and dE/dP is −23.3 meV per GPa.", "The least direct gap changes by −18 meV when squeezed and by +20 meV when stretched, so its dE/d ln V is 0.96 eV and its dE/dP is −18.6 meV per GPa.", "The integral of the spin density's size, which is 0.18 μB per atom, changes by −0.44% when squeezed and by +0.40% when stretched, so d ln m/d ln V is 0.21.", "A slope of under 1 eV in the volume is within the method's error, so even its sign is unsure."]}, "run_times": {"this_property": ["r²SCAN+rVV10 relaxation in a fixed cell, 11 runs (24 atoms, 90 k-points, spin-polarised): from 88 s (2 steps) to 4.8 min (4 steps) on 16 vCPUs (Intel Xeon), summing to 30 min.", "r²SCAN+rVV10 single point with band energies, 3 runs (24 atoms, 90 k-points, bands at 39 k-points, spin-polarised): 90 s to 1.7 min each on 16 vCPUs (Intel Xeon), summing to 4.8 min.", "Together these used 9.2 vCPU-hours."]}}